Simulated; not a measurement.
{"formula": "C19H19NS", "space_group": "P2_1", "property": "refractive index and optical absorption", "method": {"name": "r²SCAN+rVV10 by independent particles, moved to HSE06's gap, without excitons, local fields, phonons or spin–orbit coupling", "program": "dft", "known_error": "In our tests on three crystals of molecules or rare-gas atoms the refractive index was 6 to 9% too high, partly because their relaxed cells are denser than the measured ones."}, "notes": ["Local fields, which are strong in a molecule or a molecular ion, would lower the index most along its bonds, and can halve the birefringence.", "The onsets rest on HSE06's gap, which is too narrow in such crystals, and leave out excitons, which lower a real edge and so take back much of that error, or reverse it. In our two tests, that gap lay 0.3 and 0.4 eV above the measured edge of absorption.", "The remaining notes are on the crystal's structure and ground state.", "In a crystal of molecules, the gap in r²SCAN+rVV10 was typically 35 to 45% narrower than by G₀W₀ in our tests."], "structure": {"cell": {"a": 4.692, "b": 10.472, "c": 15.675, "beta": 92.24}, "sites": [["C", "2a", 0.0039, 0, 0.3053], ["C", "2a", 0.014, 0.192, 0.0407], ["C", "2a", 0.0669, 0.0277, 0.1481], ["C", "2a", 0.1436, 0.9726, 0.3917], ["C", "2a", 0.1476, 0.145, 0.1149], ["C", "2a", 0.1505, 0.4585, 0.8938], ["C", "2a", 0.1432, 0.277, 0.6019], ["C", "2a", 0.1579, 0.8508, 0.5227], ["C", "2a", 0.2029, 0.6229, 1.0008], ["C", "2a", 0.2073, 0.9801, 0.231], ["C", "2a", 0.2062, 0.9487, 0.8254], ["C", "2a", 0.2857, 0.5059, 0.9677], ["C", "2a", 0.2998, 0.8475, 0.2276], ["C", "2a", 0.3046, 0.0733, 0.8251], ["C", "2a", 0.3146, 0.8592, 0.7695], ["C", "2a", 0.3817, 0.7379, 0.23], ["C", "2a", 0.3807, 0.52, 0.2884], ["C", "2a", 0.4794, 0.3951, 0.2874], ["C", "2a", 0.4857, 0.6105, 0.2315], ["H", "2a", 0.0245, 0.7785, 0.5512], ["H", "2a", 0.0575, 0.6005, 0.6944], ["H", "2a", 0.0794, 0.283, 0.015], ["H", "2a", 0.043, 0.9217, 0.869], ["H", "2a", 0.0926, 0.2543, 0.6673], ["H", "2a", 0.128, 0.1906, 0.5635], ["H", "2a", 0.1889, 0.4438, 0.7066], ["H", "2a", 0.1474, 0.9404, 0.5579], ["H", "2a", 0.2155, 0.3675, 0.8678], ["H", "2a", 0.2192, 0.5482, 0.3323], ["H", "2a", 0.2197, 0.1427, 0.8686], ["H", "2a", 0.2378, 0.7616, 0.7707], ["H", "2a", 0.3063, 0.6602, 0.0585], ["H", "2a", 0.3175, 0.1994, 0.1467], ["H", "2a", 0.3798, 0.8191, 0.5259], ["H", "2a", 0.3618, 0.3129, 0.6007], ["H", "2a", 0.3957, 0.0397, 0.2452], ["H", "2a", 0.3951, 0.3247, 0.3305], ["H", "2a", 0.4574, 0.4522, 0.9993], ["N", "2a", 0.0582, 0.8709, 0.4345], ["S", "2a", 0.3992, 0.0723, 0.4297]], "relaxed_in": "r²SCAN+rVV10", "starting_structure": "a measured one from the Crystallography Open Database"}, "values": {"refractive_index_at_long_wavelengths": 1.79, "electronic_permittivity": 3.21, "refractive_index_at_589_nm": 1.84, "refractive_index_at_589_nm_by_polarisation": {"at 26° from c": 1.75, "at 28° from a": 1.76, "along b": 2.01}, "birefringence_at_long_wavelengths": 0.222, "birefringence_at_589_nm": 0.261, "abbe_number": 20, "onset_of_direct_absorption_at_1_per_μm_eV": 4.09, "onset_above_band_gap_eV": 0.15, "onset_of_direct_absorption_at_10_per_μm_eV": 4.54, "direct_absorption_at_589_nm_per_μm": 0, "efficiency_of_an_ideal_solar_cell_0.5_μm_thick_by_direct_absorption_percent": 0.0}, "ground_state": {"method": "r²SCAN+rVV10", "program": "dft", "energy_above_hull_meV_per_atom": 197, "magnetic_order": "none"}, "notes_on_the_results": {"notes": ["Every transition is moved up by 0.86 eV, which makes the least direct gap 4.03 eV, as in HSE06. The band gap in HSE06 is 3.95 eV, and without phonons nothing is absorbed between the two.", "The transition across r²SCAN+rVV10's least direct gap, at Γ, is weak: its Kane energy 2|p|²/m is 0.02 eV, as a mean over polarisations. That is summed over the 2 transitions within about 0.03 eV of the lowest. The first transition at that point whose mean Kane energy is 1 eV or more lies 0.47 eV higher.", "Some polarisation reaches 1 per μm at 4.06 eV, and at 4.41 eV all of them do, a spread of 0.35 eV. The first polarisation lies along b and the last at 30° from c, 90° apart. In between, the strongest absorption falls back to 0.89 per μm, at 4.36 eV.", "Up to 11 eV, the mean ε₂, smoothed by 0.1 eV, has peaks of 6.1 at 4.9 eV, 4.1 at 6.2 eV and 2.7 at 7.8 eV."]}, "run_times": {"this_property": ["HSE06 single point with band energies (80 atoms, 8 k-points, bands at 4 k-points): 42 s on 32 vCPUs (Intel Xeon).", "r²SCAN+rVV10 single point with independent-particle optics (80 atoms, 30 k-points, 295 bands, k·p interpolation between the k-points): 2.0 min on 16 vCPUs (Intel Xeon).", "r²SCAN+rVV10 single point with independent-particle optics (80 atoms, 30 k-points, 1 k-point for the optics, 111 empty bands): 92 s on 16 vCPUs (Intel Xeon).", "Together these used 79 vCPU-minutes."]}}